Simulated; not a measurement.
{"formula": "CaLaCuAl", "space_group": "F-43m", "property": "Bader charges", "method": {"name": "r²SCAN, with Bader's analysis of the density", "program": "our DFT code", "known_error": "In our tests on over 100 crystals, our DFT code's and VASP's mean charges of an element differed by 0.01 e in the median, and by about 0.3 e at most, in perchlorates, where our DFT code's match a calculation with all the electrons."}, "notes": ["A Bader charge is not an oxidation state: in a salt it's usually smaller, and in an alloy it also counts how the atoms share the space.", "Our own script averages the atoms' charges, and gives any maximum of the density on a bond between two like atoms of a non-metal or metalloid to those atoms.", "Electrons between the atoms, as in an electride, count as an atom's unless the density has a maximum there."], "values": {"mean_charges_e": {"Ca": 1.31, "La": 1.14, "Cu": -1.07, "Al": -1.38}, "mean_basin_volumes_Å3": {"Ca": 14.8, "La": 25.8, "Cu": 27.1, "Al": 33.7}}, "structure": {"cell": {"a": 7.402}, "sites": [["Ca", "4a", 0, 0, 0], ["La", "4b", 0.5, 0.5, 0.5], ["Cu", "4c", 0.25, 0.25, 0.25], ["Al", "4d", 0.75, 0.75, 0.75]], "relaxed_in": "r²SCAN", "starting_structure": "a calculated one from the Alexandria database"}, "ground_state": {"method": "r²SCAN", "program": "our DFT code", "energy_above_hull_meV_per_atom": 120, "magnetic_order": "none"}, "run_times": {"this_property": ["Our DFT code, r²SCAN single point with Bader charges (4 atoms, 13×13×13 k-mesh): 13 s on 4 vCPUs (AMD EPYC)."]}}